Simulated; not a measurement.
{"formula": "DyPd2Ga", "space_group": "Pnma", "property": "surface energy and work function", "of": {"face": "(0 0 1)", "termination": "2 Pd, with DyGa at 0.31 Å beneath it as cut"}, "method": {"name": "r²SCAN on a slab", "program": "our DFT code", "known_error": "In our r²SCAN tests, work functions were 0.2 eV too low on average and up to 0.7 (37 faces of 16 crystals), and five elements' mean surface energies within 21% of measurement; compounds' are untested."}, "notes": ["The surface stress is rough: in our test on one face of a metal, it went from 0.8 to 1.9 N/m with the mesh and the thickness.", "The cut breaks 15.4 Dy–Pd (3.06 to 3.18 Å), 11.6 Dy–Ga (2.97 to 3.04 Å), 11.6 Pd–Pd (2.94 to 3.04 Å) and 7.7 Pd–Ga (2.55 Å) bonds per nm², for the two new faces together.", "The slab is bare and stoichiometric. A learned potential (PET-OMat) chose its cut and starting positions, from which r²SCAN relaxed it. A reconstruction may have been missed, and no other thickness was tried.", "The remaining notes are on the crystal's structure and ground state.", "Dy is calculated as trivalent, with its 4f electrons held in the core, so their moment and levels are left out. Its PAW file is pslibrary's, regenerated with an added f projector that was set by agreement with VASP."], "structure": {"cell": {"a": 7.309, "b": 7.099, "c": 5.57}, "sites": [["Dy", "4c", 0.0294, 0.25, 0.1452], ["Pd", "8d", 0.1828, 0.0516, 0.5886], ["Ga", "4c", 0.3834, 0.25, 0.857]], "relaxed_in": "r²SCAN", "starting_structure": "a calculated one from the Materials Project", "slab": {"atoms": 32, "thickness_A": 11.1, "surface_cell": {"a": 7.1, "b": 7.31, "gamma": 90.0}}}, "values": {"surface_energy_J_per_m2": 1.37, "work_function_eV": 3.62, "tensile_surface_stress_averaged_over_directions_N_per_m": 0.7, "outer_atoms_move_out_from_slab_middle_A": {"Pd": -0.45}}, "ground_state": {"method": "r²SCAN", "program": "our DFT code", "energy_above_hull_meV_per_atom": 0, "magnetic_order_without_4f_moments": "none"}, "notes_on_the_results": {"notes": ["Another cut of this face gives 1.42 J/m²."]}, "run_times": {"this_property": ["The learned potential PET-OMat, first guess at the structure, which DFT may not use (16 atoms): 9 s on 4 vCPUs (AMD EPYC).", "The learned potential PET-OMat, screening and relaxations of candidate slabs, 3 runs (at most 112 atoms): from 64 s (1 face) to 2.9 min (12 faces) on 16 vCPUs, summing to 5.2 min.", "Our DFT code, r²SCAN relaxation in a fixed cell, 4 runs (cell with vacuum): from 47 s (32 atoms, 42 k-points, 4 steps) to 2.3 min (48 atoms, 24 k-points, 5 steps) on 16 vCPUs (Intel Xeon), summing to 5.8 min.", "Our DFT code, r²SCAN single point, 7 runs: from 21 s (16 atoms, 768 k-points) to 2.1 min (48 atoms, 48 k-points, cell with vacuum) on 16 vCPUs, summing to 8.2 min.", "Together these used 5.1 vCPU-hours.", "These runs were for 4 cuts of its faces together."]}}